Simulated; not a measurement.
{"material": "HfO2 with N on 3.12% of the anion sites and compensating vacancies on 1.56% of the O sites, stress-free", "wanted": "its permittivity, stiffness and piezoelectric constants", "series": ["Fluorite oxides with 2 N on anion sites and 1 anion vacancy, in a cell of 32 formula units, stress-free: the host changes", "HfO2 with 2n N on anion sites and n anion vacancies, in a cell of 32 formula units, stress-free: the number n changes"], "method": "Plane-wave PAW DFT in our DFT code, at 0 K, in a neutral periodic cell of 32 formula units, Hf32O61N2, with a smooth cutoff centred at 570 eV (510 in HSE06). Structures were searched with the learned potential PET-MAD, and relaxed on the forces of r²SCAN+rVV10. Vacancies and guest anions are on the lowest sites that a search of each stress-free phase found. The search for the tetragonal phase leans against forms in which Hf and Zr lose their eighth bond, so such a form can lie lower. The cell's edges are relaxed and its angles held, but for the monoclinic one. Values in r²SCAN, PBEsol, LDA and HSE06 are each relaxed again in that functional, on its own lattice. Gaps are between the last filled and the first empty level on four k-points that include Γ, after a search for lower electronic states. Optical permittivities and Born charges are by perturbation theory, on k-points that our DFT code refines. The ions' harmonic response, the stiffness and the Berry phases are by finite differences on the k-point (¼, ¼, ¼), and in HSE06 on those four points.", "definitions": "Permittivities are relative and at fixed strain, stiffnesses are at fixed field, and piezoelectric constants are the proper ones. All are those of one domain, with no part from moving walls, hopping defects or a change of phase. Axes 1, 2 and 3 are x, y and z, which lie along or near each cell's a, b and c. In the polar phase a is the long axis, and c points along the polarisation as counted from the fluorite structure. The tetragonal phase has a cell like the fluorite's, and its fourfold axis is that of its largest shift, which is usually a. d33f is along c, with the plane across it clamped. A mean is a third of the trace. The effective polar frequency is that at which one vibration with all the Born charges' strength would give the ions' part of the permittivity. The shifts are means along axis 3, for a field or a strain along it, and linearity is tested only there. Coordinations are Hoppe's effective ones.", "known_errors": ["Mean errors of r²SCAN+rVV10 against measurements at room temperature, with marks that were set beforehand: monoclinic and polar fluorites' static permittivity, 17% on 4 values (mark 25%); bulk yttria-stabilised zirconia's static permittivity, 21% on 4 values (mark 20%) and 44% on 1 change with doping, which misses; doped tetragonal and cubic films' static permittivity, 41% on 6 values (mark 25%), which misses; yttria-stabilised zirconia's optical permittivity, 9% on 1 value (mark 10%).", "For HfO2 and its alloys alone, the sizes were off by these amounts: static permittivity −31 to +145% (8 values).", "For ZrO2 and its alloys alone, the sizes were off by these amounts: static permittivity −11 to +27% (6 values); optical permittivity +9% (1 value).", "Laboratories differ by up to about half on these permittivities. Stiffnesses, piezoelectric constants, strained films and uncompensated vacancies weren't checked against measurements.", "Against denser k-meshes, in one or two doped cells, the semilocal permittivities, stiffnesses and e33 moved by 0.2% at most, and the shears' e by under 2%, but the one k-point splits tetragonal HfO2's two equal principal values by up to 6%.", "In 16 polar cells VASP, along our DFT code's patterns of shifts, differed on average by 2.9% in the ions' part of ε33, 3.7% in e33 and 0.6% in C33.", "In 3 doped hafnias, the standard deviation between two or three quasi-random arrangements was 0 to 2% in the monoclinic phase's mean static permittivity, 1 to 5% in the polar one's, 18 to 39% in the tetragonal one's and 7 to 43% in e33.", "In 5 doped zirconias, the standard deviation between two or three quasi-random arrangements was 0 to 1% in the monoclinic phase's mean static permittivity, 1 to 10% in the polar one's, 2 to 7% in the tetragonal one's and 3 to 32% in e33."], "doubts": ["Some of these results are doubtful; see the notes after them."], "phases": {"polar orthorhombic (Pca2₁)": {"mean_static_permittivity": {"r²SCAN+rVV10": 20.8, "r²SCAN": 21.4, "PBEsol": 22.1, "LDA": 21.0, "HSE06": 20.6}, "static_permittivity_11_22_33": {"r²SCAN+rVV10": [18.8, 21.9, 21.6], "r²SCAN": [19.3, 22.7, 22.3], "PBEsol": [20.0, 23.7, 22.6], "LDA": [19.1, 22.6, 21.3], "HSE06": [18.5, 21.7, 21.6]}, "mean_optical_permittivity": {"r²SCAN+rVV10": 4.8, "r²SCAN": 4.78, "PBEsol": 5.22, "LDA": 5.24, "HSE06": 4.48}, "e33_C_per_m2": {"r²SCAN+rVV10": -1.09, "r²SCAN": -0.98, "PBEsol": -1.05, "LDA": -1.17, "HSE06": -0.99}, "e31_C_per_m2": {"r²SCAN+rVV10": -1.33, "r²SCAN": -1.56, "PBEsol": -1.31, "LDA": -1.07, "HSE06": -1.57}, "e32_C_per_m2": {"r²SCAN+rVV10": -1.28, "r²SCAN": -1.28, "PBEsol": -1.24, "LDA": -1.21, "HSE06": -1.23}, "e15_C_per_m2": {"r²SCAN+rVV10": -0.17, "r²SCAN": -0.22, "PBEsol": -0.17, "LDA": -0.11, "HSE06": -0.23}, "e24_C_per_m2": {"r²SCAN+rVV10": 0.62, "r²SCAN": 0.61, "PBEsol": 0.65, "LDA": 0.69, "HSE06": 0.53}, "d33_pm_per_V": {"r²SCAN+rVV10": -1.4, "r²SCAN": -1.0, "PBEsol": -1.3, "LDA": -1.8, "HSE06": -1.0}, "d31_pm_per_V": {"r²SCAN+rVV10": -2.1, "r²SCAN": -3.1, "PBEsol": -2.2, "LDA": -1.2, "HSE06": -3.2}, "d32_pm_per_V": {"r²SCAN+rVV10": -1.8, "r²SCAN": -1.7, "PBEsol": -1.8, "LDA": -1.8, "HSE06": -1.5}, "d15_pm_per_V": {"r²SCAN+rVV10": -1.8, "r²SCAN": -2.5, "PBEsol": -1.9, "LDA": -1.1, "HSE06": -2.6}, "d24_pm_per_V": {"r²SCAN+rVV10": 6.6, "r²SCAN": 6.7, "PBEsol": 7.6, "LDA": 7.6, "HSE06": 5.7}, "d33f_pm_per_V": {"r²SCAN+rVV10": -2.62, "r²SCAN": -2.35, "PBEsol": -2.63, "LDA": -2.82, "HSE06": -2.34}, "C11_C22_C33_GPa": {"r²SCAN+rVV10": [412, 413, 417], "r²SCAN": [392, 411, 418], "PBEsol": [393, 394, 398], "LDA": [428, 414, 414], "HSE06": [387, 418, 423]}, "C23_C13_C12_GPa": {"r²SCAN+rVV10": [138, 123, 160], "r²SCAN": [136, 115, 150], "PBEsol": [134, 122, 154], "LDA": [144, 138, 173], "HSE06": [136, 112, 147]}, "C44_C55_C66_GPa": {"r²SCAN+rVV10": [93, 94, 131], "r²SCAN": [92, 89, 127], "PBEsol": [86, 88, 123], "LDA": [91, 96, 133], "HSE06": [94, 88, 126]}, "Hill_bulk_and_shear_moduli_GPa": {"r²SCAN+rVV10": [232, 116], "r²SCAN": [225, 114], "PBEsol": [223, 109], "LDA": [240, 115], "HSE06": [224, 115]}, "gap_eV": {"r²SCAN+rVV10": 3.81, "r²SCAN": 3.88, "PBEsol": 3.42, "LDA": 3.39, "HSE06": 4.84}, "lattice_constants_A": {"r²SCAN+rVV10": [5.227, 5.02, 5.062], "r²SCAN": [5.242, 5.032, 5.077], "PBEsol": [5.224, 5.02, 5.06], "LDA": [5.178, 4.98, 5.016], "HSE06": [5.24, 5.037, 5.079]}, "what_explains_them_in_r²SCAN+rVV10": {"volume_per_cation_site_A3": 33.21, "density_g_per_cm3": 10.493, "by_element": {"Hf": {"coordination": 6.7, "bond_A": 2.131, "bader_charge_e": 2.72, "mean_born_charge_e": 5.16, "shift_against_O_pm_per_MV_per_cm": 0.69, "shift_against_O_pm_per_percent_of_strain": -0.89}, "O": {"coordination": 3.4, "bond_A": 2.13, "bader_charge_e": -1.37, "mean_born_charge_e": -2.61}, "N": {"coordination": 3.8, "bond_A": 2.119, "bader_charge_e": -1.73, "mean_born_charge_e": -3.05, "shift_against_O_pm_per_MV_per_cm": 0.32, "shift_against_O_pm_per_percent_of_strain": -0.74}}, "largest_shear_stress_that_the_held_shape_leaves_GPa": 0.8, "anions'_mean_polar_shift_A": 0.274, "vacancies'_and_guest_anions'_sites": [{"what": "N", "bonded_sites": ["Hf", "Hf", "Hf", "Hf"], "nearest_vacancy_A": 4.2}, {"what": "anion vacancy", "bonded_sites": ["Hf", "Hf", "Hf"]}, {"what": "N", "bonded_sites": ["Hf", "Hf", "Hf", "Hf"], "nearest_vacancy_A": 2.5}], "effective_polar_frequency_per_cm": 314, "ions'_part_of_the_permittivity_33": {"linear": 16.9, "between fields of ±1 MV/cm": 16.9}, "with_the_ions_clamped": {"e33_C_per_m2": 0.59, "C33_GPa": 456}, "ions'_part_of_e33_C_per_m2": {"linear": -1.69, "between strains of ±0.5%": -1.69}}}, "tetragonal (P4₂/nmc)": {"mean_static_permittivity": {"r²SCAN+rVV10": 49.0, "r²SCAN": 46.7, "PBEsol": 46.2, "LDA": 48.6, "HSE06": 41.6}, "static_permittivity's_principal_values": {"r²SCAN+rVV10": [18.7, 44.6, 83.5], "r²SCAN": [19.6, 45.7, 74.8], "PBEsol": [20.3, 42.5, 75.9], "LDA": [19.7, 59.5, 66.7], "HSE06": [19.5, 43.1, 62.1]}, "mean_optical_permittivity": {"r²SCAN+rVV10": 4.84, "r²SCAN": 4.8, "PBEsol": 5.26, "LDA": 5.33, "HSE06": 4.52}, "Hill_bulk_and_shear_moduli_GPa": {"r²SCAN+rVV10": [171, 59]}, "gap_eV": {"r²SCAN+rVV10": 4.41, "r²SCAN": 4.39, "PBEsol": 3.93, "LDA": 3.91, "HSE06": 5.36}, "lattice_constants_A": {"r²SCAN+rVV10": [5.153, 5.055, 5.051], "r²SCAN": [5.176, 5.085, 5.068], "PBEsol": [5.145, 5.053, 5.05], "LDA": [5.083, 5.01, 5.007], "HSE06": [5.169, 5.085, 5.068]}, "share_of_Hf_and_Zr_with_eight_bonds_of_those_that_vacancies_allow": {"r²SCAN+rVV10": 0.75, "r²SCAN": 0.57, "PBEsol": 0.68, "LDA": 1.0, "HSE06": 0.57}, "what_explains_them_in_r²SCAN+rVV10": {"volume_per_cation_site_A3": 32.89, "density_g_per_cm3": 10.596, "by_element": {"Hf": {"coordination": 6.6, "bond_A": 2.135, "bader_charge_e": 2.72, "mean_born_charge_e": 5.23, "shift_against_O_pm_per_MV_per_cm": 3.48}, "O": {"coordination": 3.3, "bond_A": 2.135, "bader_charge_e": -1.37, "mean_born_charge_e": -2.64}, "N": {"coordination": 3.9, "bond_A": 2.141, "bader_charge_e": -1.79, "mean_born_charge_e": -3.22, "shift_against_O_pm_per_MV_per_cm": 3.96}}, "largest_shear_stress_that_the_held_shape_leaves_GPa": 1.7, "anions'_mean_tetragonal_shift_along_a_b_c_A": [0.25, 0.01, 0.0], "vacancies'_and_guest_anions'_sites": [{"what": "N", "bonded_sites": ["Hf", "Hf", "Hf", "Hf"], "nearest_vacancy_A": 5.1}, {"what": "anion vacancy", "bonded_sites": ["Hf", "Hf", "Hf", "Hf"]}, {"what": "N", "bonded_sites": ["Hf", "Hf", "Hf", "Hf"], "nearest_vacancy_A": 2.6}], "effective_polar_frequency_per_cm": 190, "ions'_part_of_the_permittivity_33": {"linear": 48.5, "between fields of ±1 MV/cm": 82.6}}}, "monoclinic (P2₁/c)": {"mean_static_permittivity": {"r²SCAN+rVV10": 17.3, "r²SCAN": 17.7, "PBEsol": 18.2, "LDA": 17.4, "HSE06": 17.0}, "static_permittivity's_principal_values": {"r²SCAN+rVV10": [14.6, 18.1, 19.1], "r²SCAN": [15.0, 18.5, 19.5], "PBEsol": [15.4, 19.0, 20.3], "LDA": [14.7, 18.2, 19.4], "HSE06": [14.7, 17.6, 18.6]}, "mean_optical_permittivity": {"r²SCAN+rVV10": 4.65, "r²SCAN": 4.62, "PBEsol": 5.03, "LDA": 5.06, "HSE06": 4.33}, "Hill_bulk_and_shear_moduli_GPa": {"r²SCAN+rVV10": [208, 104]}, "gap_eV": {"r²SCAN+rVV10": 4.03, "r²SCAN": 4.08, "PBEsol": 3.6, "LDA": 3.56, "HSE06": 5.06}, "lattice_constants_A": {"r²SCAN+rVV10": [5.273, 5.103, 5.177], "r²SCAN": [5.298, 5.123, 5.179], "PBEsol": [5.276, 5.106, 5.173], "LDA": [5.225, 5.06, 5.136], "HSE06": [5.302, 5.134, 5.175]}, "what_explains_them_in_r²SCAN+rVV10": {"angles_deg": [90.0, 90.0, 99.4], "volume_per_cation_site_A3": 34.36, "density_g_per_cm3": 10.143, "by_element": {"Hf": {"coordination": 6.7, "bond_A": 2.126, "bader_charge_e": 2.71, "mean_born_charge_e": 5.1, "shift_against_O_pm_per_MV_per_cm": 0.49}, "N": {"coordination": 3.8, "bond_A": 2.124, "bader_charge_e": -1.76, "mean_born_charge_e": -3.08, "shift_against_O_pm_per_MV_per_cm": 0.0}, "O": {"coordination": 3.4, "bond_A": 2.127, "bader_charge_e": -1.36, "mean_born_charge_e": -2.57}}, "largest_shear_stress_that_the_held_shape_leaves_GPa": 0.5, "vacancies'_and_guest_anions'_sites": [{"what": "N", "bonded_sites": ["Hf", "Hf", "Hf", "Hf"], "nearest_vacancy_A": 4.0}, {"what": "N", "bonded_sites": ["Hf", "Hf", "Hf", "Hf"], "nearest_vacancy_A": 2.5}, {"what": "anion vacancy", "bonded_sites": ["Hf", "Hf", "Hf"]}], "effective_polar_frequency_per_cm": 348, "ions'_part_of_the_permittivity_33": {"linear": 13.3, "between fields of ±1 MV/cm": 13.3}}}}, "changes": {"from": "HfO2, stress-free", "the polar phase's mean static permittivity": {"r²SCAN+rVV10": -0.1, "r²SCAN": -0.2, "PBEsol": -0.2, "LDA": -0.1, "HSE06": -0.2, "methods_agree_on_the_sign": "too close to tell"}, "the polar phase's e33, in C/m²": {"r²SCAN+rVV10": 0.31, "r²SCAN": 0.29, "PBEsol": 0.29, "LDA": 0.3, "HSE06": 0.31, "methods_agree_on_the_sign": "yes"}, "the polar phase's d33 with its plane clamped, in pm/V": {"r²SCAN+rVV10": 0.8, "r²SCAN": 0.75, "PBEsol": 0.79, "LDA": 0.82, "HSE06": 0.77, "methods_agree_on_the_sign": "yes"}, "the tetragonal phase's mean static permittivity": {"r²SCAN+rVV10": -30.6, "r²SCAN": -75.4, "PBEsol": -39.2, "LDA": -7.6, "HSE06": -39.7, "methods_agree_on_the_sign": "yes"}, "the monoclinic phase's mean static permittivity": {"r²SCAN+rVV10": 0.0, "r²SCAN": 0.1, "PBEsol": 0.0, "LDA": -0.1, "HSE06": 0.0, "methods_agree_on_the_sign": "too close to tell"}}, "r²SCAN+rVV10_structure_of_the_polar_phase": {"cell_A": [[10.455, 0.0, 0.0], [0.0, 10.04, 0.0], [0.0, 0.0, 10.125]], "fractional_positions": {"Hf": "0.9849 0.9905 0.0011; 0.9836 0.9905 0.4992; 0.0178 0.7599 0.7508; 0.0169 0.7589 0.2502; 0.9831 0.4910 0.0006; 0.9809 0.4907 0.4991; 0.0117 0.2546 0.7482; 0.0175 0.2568 0.2469; 0.7657 0.9920 0.7506; 0.7664 0.9900 0.2496; 0.7316 0.7582 0.0007; 0.7329 0.7612 0.4999; 0.7655 0.4926 0.7522; 0.7673 0.4914 0.2522; 0.7351 0.2570 0.9994; 0.7320 0.2587 0.5033; 0.4839 0.9930 0.0005; 0.4863 0.9927 0.4995; 0.5278 0.7792 0.7364; 0.5153 0.7574 0.2496; 0.4874 0.4798 0.0160; 0.4827 0.4895 0.5009; 0.5124 0.2671 0.7538; 0.5184 0.2556 0.2555; 0.2676 0.9916 0.7497; 0.2669 0.9910 0.2484; 0.2366 0.7580 0.0015; 0.2350 0.7592 0.5013; 0.2502 0.4835 0.7425; 0.2648 0.4904 0.2508; 0.2386 0.2638 0.9922; 0.2332 0.2543 0.4974", "O": "0.8676 0.8516 0.8748; 0.8873 0.8549 0.6251; 0.8670 0.8552 0.3747; 0.8833 0.8534 0.1252; 0.9319 0.5920 0.8212; 0.8170 0.5914 0.5720; 0.9334 0.5904 0.3206; 0.8156 0.5885 0.0697; 0.8659 0.3549 0.8747; 0.8798 0.3561 0.6258; 0.8665 0.3541 0.3754; 0.8842 0.3550 0.1249; 0.9364 0.0872 0.8214; 0.8189 0.0922 0.5702; 0.9353 0.0881 0.3166; 0.8171 0.0880 0.0687; 0.6222 0.9002 0.8787; 0.6164 0.8942 0.3709; 0.6333 0.8934 0.1248; 0.6664 0.6548 0.8229; 0.5676 0.6572 0.5714; 0.6824 0.6594 0.3187; 0.5648 0.6595 0.0691; 0.6205 0.3981 0.8812; 0.6296 0.3979 0.6297; 0.6178 0.3952 0.3780; 0.6349 0.3906 0.1306; 0.6832 0.1639 0.8179; 0.5621 0.1674 0.5650; 0.6852 0.1588 0.3217; 0.5673 0.1605 0.0712; 0.3731 0.8502 0.8725; 0.3803 0.8572 0.6222; 0.3668 0.8537 0.3736; 0.3836 0.8572 0.1240; 0.3239 0.5948 0.5836; 0.4326 0.5885 0.3226; 0.3223 0.5923 0.0739; 0.3773 0.3522 0.6206; 0.3662 0.3549 0.3750; 0.3838 0.3500 0.1303; 0.4329 0.0929 0.8209; 0.3152 0.0874 0.5679; 0.4338 0.0877 0.3162; 0.3152 0.0906 0.0654; 0.1202 0.8945 0.8754; 0.1339 0.8935 0.6255; 0.1176 0.8937 0.3755; 0.1334 0.8939 0.1255; 0.1928 0.6577 0.8234; 0.0711 0.6548 0.5749; 0.1833 0.6583 0.3233; 0.0686 0.6592 0.0707; 0.1091 0.3921 0.8710; 0.1271 0.3894 0.6196; 0.1158 0.3943 0.3720; 0.1359 0.3956 0.1205; 0.1864 0.1642 0.8135; 0.0656 0.1580 0.5680; 0.1844 0.1594 0.3174; 0.0679 0.1612 0.0660", "N": "0.6333 0.8998 0.6238; 0.3718 0.3874 0.8717"}}, "notes_on_the_results": {"doubts": ["In r²SCAN+rVV10, r²SCAN, PBEsol and HSE06 the tetragonal cell has distorted with the cell's own period, and only 57 to 75% of the Hf and Zr that could have eight bonds keep them. That can halve its permittivity. The other methods are in a less distorted form.", "The tetragonal phase's ions don't respond linearly to fields of ±1 MV/cm in r²SCAN+rVV10, so its linear values may hold only for much smaller ones.", "The tetragonal phase's atoms moved further after its cell was relaxed, which leaves a stress of 1.4 GPa in r²SCAN+rVV10 and 1.7 GPa in PBEsol."]}, "run_times": ["one phase's search with PET-MAD, and its r²SCAN+rVV10 relaxations in our DFT code, 6 runs (95 atoms): 1,053 to 4,534 s each on 8 vCPUs (AMD EPYC).", "r²SCAN+rVV10 relaxations and responses to fields and strains, for 3 phases, in our DFT code (95 atoms): 5,424 s on 16 vCPUs (Intel Xeon).", "the phases relaxed again in r²SCAN, in our DFT code, with steps from PET-MAD (95 atoms): 335 s on 8 vCPUs (AMD EPYC).", "r²SCAN relaxations and responses to fields and strains, for 3 phases, in our DFT code (95 atoms): 1,736 s on 16 vCPUs (AMD EPYC).", "the phases relaxed again in PBEsol, in our DFT code, with steps from PET-MAD (95 atoms): 144 s on 8 vCPUs (AMD EPYC).", "PBEsol relaxations and responses to fields and strains, for 3 phases, in our DFT code (95 atoms): 1,500 s on 16 vCPUs (AMD EPYC).", "the phases relaxed again in LDA, in our DFT code, with steps from PET-MAD (95 atoms): 107 s on 8 vCPUs (AMD EPYC).", "LDA relaxations and responses to fields and strains, for 3 phases, in our DFT code (95 atoms): 1,558 s on 16 vCPUs (AMD EPYC).", "HSE06 relaxations and responses to fields and strains, for 3 phases, in our DFT code (95 atoms): 498 s on one H200."]}